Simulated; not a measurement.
{"formula": "LiCa3SbO6", "space_group": "R-3c", "property": "electronic permittivity and Born charges", "method": {"name": "HSE06 perturbation theory, with the ions held, on the structure from r²SCAN", "program": "dft", "known_error": "In our tests of HSE06 on 19 crystals without moments, the electronic permittivity was typically 2% from the measured one, and at worst 35% too low."}, "notes": ["The indices and the reflectance, at normal incidence, hold well below the gap and above the vibrations, and the polarisability is by Clausius and Mossotti's relation. A single permittivity is a mean over directions, and the single index and the reflectance follow from the mean electronic permittivity. The principal indices are listed lowest first, and the birefringence is their spread.", "Tensors have x along a and y in the plane of a and b, and a Born tensor is that of the atom at its site's listed position, with a row for each direction of the field.", "The structure's stability wasn't tested in HSE06.", "The values leave out spin–orbit coupling.", "The remaining notes are on the crystal's structure and ground state.", "The gap in r²SCAN is typically 20 to 30% too narrow, by our tests."], "structure": {"cell": {"a": 9.387, "c": 10.824}, "sites": [["Li", "6a", 0, 0, 0.25], ["Ca", "18e", 0.3458, 0, 0.25], ["Sb", "6b", 0, 0, 0], ["O", "36f", 0.0332, 0.1864, 0.3945]], "relaxed_in": "r²SCAN", "starting_structure": "a calculated one from the Materials Cloud three-dimensional crystals database, as copied in the data set Massive Atomic Diversity"}, "values": {"electronic_permittivity": 3.28, "refractive_index": 1.81, "principal_refractive_indices": [1.8, 1.815, 1.815], "birefringence": 0.015, "reflectance_below_the_gap": 0.083, "electronic_polarisability_Å3_per_formula_unit": 14.2, "electronic_permittivity_tensor": [[3.29, 0, 0], [0, 3.29, 0], [0, 0, 3.24]], "born_charges_e": [{"site": "Li", "mean": 1.07, "tensor": [[0.9, 0, 0], [0, 0.9, 0], [0, 0, 1.41]]}, {"site": "Ca", "mean": 2.42, "tensor": [[2.41, 0, 0], [0, 2.51, 0.21], [0, 0.18, 2.35]]}, {"site": "Sb", "mean": 4.3, "tensor": [[4.39, 0.04, 0], [-0.04, 4.39, 0], [0, 0, 4.12]]}, {"site": "O", "mean": -2.11, "tensor": [[-1.94, 0.23, -0.2], [0.19, -2.29, 0.43], [-0.22, 0.45, -2.1]]}]}, "ground_state": {"method": "r²SCAN", "program": "dft", "energy_above_hull_meV_per_atom": 0, "magnetic_order": "none"}, "run_times": {"this_property": ["HSE06 single point (22 atoms, 3×3×3 k-mesh): 16 s on 16 vCPUs (AMD EPYC).", "HSE06 DFPT permittivity and Born charges with their ground state (22 atoms, 3×3×3 k-mesh, further k-points of its own for the field's response): 48 s on 32 vCPUs (AMD EPYC).", "Together these used 30 vCPU-minutes."]}}